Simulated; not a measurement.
{"formula": "Sr2CaBi2Cu2O8", "space_group": "Ccc2", "property": "one free layer's structure and bands, and the energy to peel it off the crystal", "method": {"name": "r²SCAN+rVV10", "program": "dft", "known_error": "Layers with moments or a Hubbard U are all but untested against measurement, and in our tests of r²SCAN+rVV10 on others its exfoliation energies lay within the wide scatter of measurements for three crystals and 35% under the one measurement for a fourth, and of gapless layers only graphene has been compared, whose work function it put 0.3 eV too low."}, "notes": ["The layer's values leave out spin–orbit coupling.", "The free layer keeps the order of spins that it has within the crystal, and no other was tried.", "Without a Hubbard U, r²SCAN can turn an insulating oxide or halide with moments into a metal, so the real layer may have a gap.", "The layer was relaxed with about 14 Å of vacuum between its images, keeping its symmetry, and wasn't tested for distortions or unstable vibrations. Its cell is converged to about 0.3% by its stress, with any steps made between relaxations in fixed cells.", "The space group and the ground state are the bulk crystal's, as are the sizes of the errors in the later notes, though their warnings about the method hold for the layer too.", "The remaining notes are on the crystal's structure and ground state.", "r²SCAN binds monovalent Cu in oxides too weakly against divalent Cu and the metal, by about 0.1 eV for each Cu atom in our test against measurement. So it makes Cu₂O unstable against CuO and Cu, though the real one is stable.", "Without a U, r²SCAN+rVV10 can turn an insulating oxide or halide with moments into a metal.", "r²SCAN+rVV10 can give a metal moments that are too large, or that the real one lacks, and can choose the wrong order."], "caution": "Some of these results are doubtful; see the notes after them.", "structure": {"free_layer": {"layer_group_in_its_standard_setting": "pb2n", "cell": {"a": 5.333, "b": 5.412, "gamma": 90.0}, "columns": ["element", "x", "y", "height_Å", "moment_within_its_sphere_μB"], "atoms": [["Sr", 0.0018, 0.9957, -3.277, 0.0], ["Sr", 0.5018, 0.5043, -3.277, 0.0], ["Sr", 0.0018, 0.0043, 3.277, 0.0], ["Sr", 0.5018, 0.4956, 3.277, 0.0], ["Ca", 0.0023, 0.0, 0.0, 0.0], ["Ca", 0.5023, 0.5, 0.0, 0.0], ["Bi", 0.0355, 0.4776, -6.159, 0.0], ["Bi", 0.5355, 0.0224, -6.159, 0.0], ["Bi", 0.0355, 0.5224, 6.159, 0.0], ["Bi", 0.5355, 0.9776, 6.159, 0.0], ["Cu", 0.0021, 0.4995, -1.51, 0.47], ["Cu", 0.5021, 0.0005, -1.51, -0.47], ["Cu", 0.0021, 0.5005, 1.51, -0.47], ["Cu", 0.5021, 0.9995, 1.51, 0.47], ["O", 0.4297, 0.4005, -6.008, 0.0], ["O", 0.9297, 0.0995, -6.008, 0.0], ["O", 0.4961, 0.9693, -4.189, 0.0], ["O", 0.9961, 0.5307, -4.189, 0.0], ["O", 0.2518, 0.2497, -1.599, 0.0], ["O", 0.7518, 0.2503, -1.599, 0.0], ["O", 0.2526, 0.7495, -1.548, 0.0], ["O", 0.7526, 0.7505, -1.548, 0.0], ["O", 0.2526, 0.2505, 1.548, 0.0], ["O", 0.7526, 0.2495, 1.548, 0.0], ["O", 0.2518, 0.7503, 1.599, 0.0], ["O", 0.7518, 0.7497, 1.599, 0.0], ["O", 0.4961, 0.0307, 4.189, 0.0], ["O", 0.9961, 0.4693, 4.189, 0.0], ["O", 0.4297, 0.5995, 6.008, 0.0], ["O", 0.9297, 0.9005, 6.008, 0.0]], "relaxed_in": "r²SCAN+rVV10"}, "bulk_crystal": {"cell": {"a": 5.412, "b": 31.078, "c": 5.333}, "sites": [["Sr", "8d", 0.2466, 0.1445, 0], ["Ca", "4c", 0.25, 0.25, 0.0006], ["Bi", "8d", 0.2322, 0.4481, 0.5316], ["Cu", "8d", 0.2497, 0.2986, 0.5005], ["O", "8d", 0.0003, 0.3013, 0.2502], ["O", "8d", 0.0004, 0.2002, 0.7509], ["O", "8d", 0.1478, 0.4447, 0.9272], ["O", "8d", 0.2226, 0.1159, 0.4963]], "relaxed_in": "r²SCAN+rVV10", "starting_structure": "a calculated one from the Alexandria database"}}, "values": {"exfoliation_energy_meV_per_Å2": 23.0, "exfoliation_energy_meV_per_atom": 22, "layer_band_gap_eV": 0.0, "layer_work_function_eV": 2.15, "layer_magnetic_order": "antiferromagnetic", "layer_thickness_between_outermost_nuclei_Å": 12.32, "layer_strain_when_freed_percent": 0.0, "layer_spacing_in_the_crystal_Å": 15.54, "shortest_contact_between_layers_Å": 3.41}, "ground_state": {"method": "r²SCAN+rVV10", "program": "dft", "energy_above_hull_meV_per_atom": 18, "magnetic_order": "antiferromagnetic"}, "notes_on_the_results": {"notes": ["The layer's bands touch or nearly do, so in this method any gap is under 0.05 eV.", "The shortest contact between the crystal's layers is Bi–O, which may be partly a chemical bond, unlike those in the van der Waals crystals of our tests."]}, "run_times": {"this_property": ["r²SCAN+rVV10 single point, 8 runs (30 atoms, spin-polarised): from 1.8 min (110 k-points, cell with vacuum) to 9.0 min (550 k-points) on 16 vCPUs (AMD EPYC), summing to 53 min.", "r²SCAN+rVV10 relaxation in a fixed cell, 4 runs (30 atoms, 110 k-points, spin-polarised, cell with vacuum): from 2.8 min (5 steps) to 2.9 min (4 steps) on 16 vCPUs (AMD EPYC), summing to 11 min.", "r²SCAN+rVV10 single point with band energies, 3 runs (30 atoms, 110 k-points, spin-polarised, cell with vacuum): from 2.6 min (bands at 24 k-points) to 4.7 min (bands at 124 k-points) on 16 vCPUs (AMD EPYC), summing to 11 min.", "Together these used 20 vCPU-hours."]}}